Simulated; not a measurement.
{"formula": "ScZrV2Sb2", "space_group": "I4mm", "property": "optical response and colour of a metal", "method": {"name": "r²SCAN", "program": "dft", "known_error": "In our tests on 21 metals, its reflectance near 633 nm missed the measured one by 4 percentage points in the median, but by 19 to 28 in copper, TiN and AuAl₂, and in an earlier test by 38 in VN."}, "notes": ["The spectrum is that of independent particles, without local fields or spin–orbit coupling. The free electrons' damping isn't calculated, but taken as 0.1 eV. The transitions between bands are smeared by 0.1 eV, and their lifetimes, which would smooth peaks and dips, are left out.", "A reflectance is a flat surface's at normal incidence, and the colour is that of its mirror reflection in daylight. They and ε are means over polarisations. The film is free-standing and has that mean ε, and the sunlight is AM1.5G. The sphere is far smaller than the wavelength, and a value for a range is a mean over photon energy.", "These are the figures of the magnetic order that is given, and can change much with that order. The plasma energy and colour can be far off if the moments are false.", "The lowest plasmon is taken as the first energy at which ε₁ rises through zero with an ε₂ under 2, or under 5 if that zero is sharp. The strongest peak of energy loss can lie far higher. Over 8 eV ε₁ often grazes zero, so the plasmon can be many eV wide, and another zero could have counted. Its energy hasn't been tested against measurement.", "The remaining notes are on the crystal's structure and ground state.", "r²SCAN's large moments on V made several metals' volumes over 5% too large in our tests."], "caution": "The crystal's structure or ground state is in some doubt; see the notes after the results.", "structure": {"cell": {"a": 4.009, "c": 14.944}, "sites": [["Sc", "2a", 0, 0, 0], ["Zr", "2a", 0, 0, 0.3454], ["V", "4b", 0, 0.5, 0.1735], ["Sb", "2a", 0, 0, 0.5429], ["Sb", "2a", 0, 0, 0.8042]], "relaxed_in": "r²SCAN", "starting_structure": "a calculated one from the Open Quantum Materials Database"}, "values": {"unscreened_plasma_energy_of_free_electrons_eV": 2.61, "least_unscreened_plasma_energy_over_polarisations_eV": 1.6, "polarisation_of_plasmon_and_onset": "across c", "lowest_plasmon_eV": 17.25, "interband_onset_eV": null, "reflectance_percent": {"450 nm": 44, "550 nm": 46, "633 nm": 50, "650 nm": 51}, "permittivity_at_633_nm": {"ε1": 2.2, "ε2": 18}, "interband_ε2": {"0.5 eV": 36, "0.75 eV": 29, "1 eV": 26, "1.25 eV": 24, "1.5 eV": 24, "2 eV": 18, "3 eV": 11, "5 eV": 9.1}, "colour_CIELAB": {"L*": 74, "a*": 1, "b*": 3, "C*": 3}, "sunlight_absorbed_by_an_opaque_piece_percent": 49, "daylight_through_a_10_nm_film_percent": 28, "width_of_hyperbolic_range_eV": 0.0, "absorption_of_a_small_sphere_in_water_um2_per_um3": {"400 to 700 nm": 16, "700 to 1350 nm": 5.1}, "mean_interband_ε2_from_800_to_2500_nm": 27}, "ground_state": {"method": "r²SCAN", "program": "dft", "energy_above_hull_meV_per_atom": 32, "magnetic_order": "antiferromagnetic"}, "notes_on_the_results": {"notes": ["The free electrons' plasma energy is 2.61 eV (3.0 across c and 1.6 along c). The plasmon is given for light polarised across c, where the crystal conducts best. That polarisation's ε₁ first rises through zero at 0.72 eV, but with an ε₂ of 26 that is too damped to count as a plasmon. The lowest zero that is sharp, or has little loss, is the plasmon at 17.25 eV.", "For light polarised across c, the ε₂ of the transitions between bands is already over 1 at 0.3 eV, the lowest energy that is looked at, so no onset is given. A clear window, in which it stays under 1 just above the plasmon, is looked for only where the plasmon lies under 5 eV.", "The absorption of a small sphere of it in water has no strong, clear peak between 0.5 and 5 eV, but rises to 48 μm² per μm³ by 5 eV. The sphere's plasmon needs ε₁ near −3.5 and a small ε₂.", "From 6.25 eV to 6.89 eV, ε₁ is negative for one polarisation and positive for another, and that is the widest of several such stretches. But to count as hyperbolic it has to be larger in size than ε₂ in both, and no such range is 0.05 eV wide. Within that stretch it comes nearest at 6.40 eV, where ε is −2.3 + 8.2i across c and 0.96 + 7.8i along c.", "The remaining notes are on the crystal's structure and ground state.", "Only some starts reach its moments, and DFT often gives such a metal moments that the real one lacks, so this one's may not be real."]}, "run_times": {"this_property": ["r²SCAN single point with independent-particle optics (6 atoms, 784 k-points, 392-point k-mesh for the optics, 96 bands, k·p interpolation between the k-points, spin-polarised): 58 s on 16 vCPUs (Intel Xeon)."]}}